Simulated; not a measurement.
{"formula": "YZr5N6", "space_group": "C2/m", "property": "relaxed structure and formation energy", "method": {"name": "r²SCAN", "program": "dft", "known_error": "On compounds other than oxides and halides in our tests, it missed measured formation enthalpies by 0.06 eV per atom and volumes by 1.6% on average. Its competing phases and elements may have used one too. Put on one zero, their energies agreed within 0.13 meV per atom in nine of ten, but about one magnetic run in fifty ended in another state."}, "notes": ["A learned potential took the relaxation's first steps, and DFT finished it. No distortion of lower symmetry was looked for, except any that an order of spins or orbitals brings, so the crystal may be unstable against one.", "The hull is built from a list of measured and predicted phases of these elements, in the same method. Most of those were relaxed by a learned potential and then loosely by DFT, which in a few left the potential's cell as it was.", "In our tests the cohesive energies of 22 transition metals missed by 0.4 eV per atom on average, and a compound carries its elements' errors in proportion.", "The states at the Fermi level are averaged over about 0.1 eV.", "A label such as Zr1 counts that element's sites, in the structure's order.", "The formation energy is relative to hcp Y (ferromagnetic in r²SCAN, unlike the real metal; the moments lower it by about 40 meV per atom), ω-Zr (lower in r²SCAN than its usual form) and N₂ molecules.", "Our list of phases has no other structure of this formula, so none was compared."], "structure": {"cell": {"a": 5.668, "b": 9.817, "c": 5.673, "beta": 109.48}, "sites": [["Y", "2a", 0, 0, 0], ["Zr", "2d", 0, 0.5, 0.5], ["Zr", "4g", 0, 0.3336, 0], ["Zr", "4h", 0, 0.1657, 0.5], ["N", "4i", 0.2557, 0, 0.7469], ["N", "8j", 0.2443, 0.3301, 0.7427]], "relaxed_in": "r²SCAN", "before_relaxation": {"source": "a calculated one from the Alexandria database", "space_group": "C2/m", "cell": {"a": 5.699, "b": 9.879, "c": 5.714, "beta": 109.42}, "sites": [["Y", "2a", 0, 0, 0], ["Zr", "2d", 0, 0.5, 0.5], ["Zr", "4g", 0, 0.3331, 0], ["Zr", "4h", 0, 0.1664, 0.5], ["N", "4i", 0.2558, 0, 0.747], ["N", "8j", 0.2447, 0.3302, 0.7431]]}}, "values": {"formation_energy_eV_per_atom": -1.938, "energy_above_hull_meV_per_atom": 22, "cohesive_energy_eV_per_atom": 7.05, "band_gap_eV": 0.0, "states_at_fermi_level_per_eV_per_atom": 0.31, "unenhanced_sommerfeld_coefficient_mJ_per_K2_per_mol_of_atoms": 0.72, "density_g_per_cm3": 7.02, "volume_Å3_per_atom": 12.4, "magnetic_order": "none", "dimensions_of_bonding": 3, "is_polar": false, "nearest_neighbours_Å": {"Zr–N": 2.27, "Y–N": 2.36}, "neighbours": {"Y": "6 N (2 at 2.36 and 4 at 2.37 Å) and 12 Zr at 3.27 Å [YN₆ octahedron]", "Zr1": "6 N (2 at 2.27 and 4 at 2.31 Å), 10 Zr (8 at 3.27 and 2 at 3.28 Å) and 2 Y at 3.27 Å [ZrN₆ octahedron]", "Zr2": "6 N (2 at 2.31 and 4 at 2.32 Å), 9 Zr (5 at 3.27 and 4 at 3.28 Å) and 3 Y at 3.27 Å [ZrN₆ octahedron]", "Zr3": "6 N (2 at 2.27 and 4 at 2.31 Å), 10 Zr (1 at 3.25, 4 at 3.27 and 5 at 3.28 Å) and 2 Y at 3.27 Å [ZrN₆ octahedron]", "N1": "5 Zr (1 at 2.27 and 4 at 2.31 Å) and 1 Y at 2.36 Å", "N2": "5 Zr (1 at 2.27, 2 at 2.31 and 2 at 2.32 Å) and 1 Y at 2.37 Å"}, "lowest_mixture_of_other_formulas": [{"formula": "ZrN", "space_group": "P6_3/mmc", "share_of_atoms": 0.667, "formation_energy_eV_per_atom": -1.953, "structure_is_from": "our own calculations"}, {"formula": "YZrN2", "space_group": "R-3m", "share_of_atoms": 0.333, "formation_energy_eV_per_atom": -1.974, "structure_is_from": "Alexandria"}], "energy_above_that_mixture_meV_per_atom": 22}, "notes_on_the_results": {"notes": ["The ZrN in the mixture lies 16 meV per atom below a measured form, which is in space group Fm-3m (COD 1538058).", "No lower state came from starting with parallel spins."]}, "run_times": {"relaxation_and_ground_state": ["The learned potential PET-MAD, first guess at the structure, which DFT may not use (12 atoms): 12 s on 4 vCPUs (AMD EPYC).", "r²SCAN single point, 2 runs (12 atoms): 9 s (4×4×4 k-mesh, spin-polarised) and 13 s (216 k-points, light settings) on 4 vCPUs (AMD EPYC).", "r²SCAN single point, 3 runs (12 atoms): from 5 s (216 k-points, spin-polarised, light settings) to 11 s (576 k-points) on 16 vCPUs (AMD EPYC), summing to 24 s.", "r²SCAN relaxation, 2 runs (12 atoms): 9 s (256 k-points, 5 steps) and 12 s (576 k-points, 4 steps) on 16 vCPUs (AMD EPYC).", "r²SCAN single point with band energies (12 atoms, 288 k-points, bands at 454 k-points): 15 s on 16 vCPUs (AMD EPYC).", "Together these used 18 vCPU-minutes."]}}